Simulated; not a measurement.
{"formula": "CaSi2O5", "space_group": "C2/c", "property": "relaxed structure and ground state", "method": {"name": "rVV10", "program": "VASP 6.6.1", "in_general": "The crystal is relaxed with density functional theory in VASP, a plane-wave PAW code, using rVV10, a nonlocal van der Waals functional, with spin. DFT starts from a learned potential's guess (PET-MAD or PET-OMat) where that lies near the starting structure, and from the starting structure too where the guess goes far. A few collinear magnetic orders are tried wherever a moment survives, and the relaxation keeps the starting symmetry unless such an order lowers it. All this is at 0 K, for perfectly ordered crystals, without zero-point energy, spin–orbit coupling or a Hubbard U. VASP gives the energies, forces and stresses, and our own optimiser moves the atoms and the cell, with the stress corrected for the finite cutoff."}, "values": {"volume_Å3_per_atom": 10.36, "density_g_per_cm3": 3.53, "formation_energy_eV_per_atom": -2.993, "band_gap_eV": 4.67, "least_direct_gap_eV": 4.86, "magnetic_order": "none"}, "structure": {"cell": {"a": 6.417, "b": 8.497, "c": 6.616, "beta": 113.23}, "sites": [["Ca", "4e", 0, 0.3291, 0.25], ["Si", "4a", 0, 0, 0], ["Si", "4e", 0, 0.6853, 0.25], ["O", "4e", 0, 0.0608, 0.25], ["O", "8f", 0.0971, 0.2011, 0.6039], ["O", "8f", 0.1959, 0.434, 0.9148]], "relaxed_in": "rVV10", "starting_structure": "a guess that was made from an entry of the Crystallography Open Database, and that a learned potential may have relaxed", "before_relaxation": {"space_group": "C2/c", "cell": {"a": 6.407, "b": 8.484, "c": 6.623, "beta": 113.15}, "sites": [["Ca", "4e", 0, 0.3291, 0.25], ["Si", "4a", 0, 0, 0], ["Si", "4e", 0, 0.686, 0.25], ["O", "4e", 0, 0.0596, 0.25], ["O", "8f", 0.0958, 0.2003, 0.6029], ["O", "8f", 0.1967, 0.4331, 0.9132]]}}, "notes_on_the_results": {"notes": ["Relaxed CaSi₂O₅: space group C2/c, 16 atoms in the primitive cell, 10.36 Å³ per atom, 3.53 g/cm³", "Neighbours: Ca has 9 O (7 at 2.28 to 2.43 and 2 at 3.08 Å) and 1 Si at 3.03 Å [2 more O at 3.42 Å]. Si1 has 6 O (2 at 1.73, 2 at 1.86 and 2 at 1.89 Å) [SiO₆ octahedron]. Si2 has 4 O at 1.65 Å [SiO₄ tetrahedron, angles 104 to 112°]. O1 has 2 Si at 1.73 Å (145° apart) and 1 Ca at 2.28 Å. O2 has 2 Si at 1.65 and 1.86 Å (127° apart) and 2 Ca at 2.39 and 2.43 Å. O3 has 2 Si at 1.65 and 1.89 Å (144° apart) and 2 Ca at 2.40 and 3.08 Å. The shortest Si–Si distance is 3.14 Å and Ca–Ca 3.83 Å.", "Formation energy: −2.993 eV per atom, from fcc Ca (space group Fm-3m), Si (space group Fd-3m) and O₂ molecules.", "Magnetism: no moments survive from a start with parallel spins.", "Band gap (rVV10): 4.67 eV, indirect, from a point near k = (0.43, 0, −0.19) to Γ. The least direct gap is 4.86 eV, at Γ. Here k is in the reciprocal axes of the conventional cell."]}, "run_times": {"this_calculation": ["The learned potential PET-MAD, first guess at the structure, which DFT may not use (16 atoms): 13 s on 4 vCPUs (AMD EPYC).", "VASP, rVV10 single point, 2 runs (16 atoms): 52 s (30 k-points, spin-polarised, light settings) and 76 s (144 k-points) on 32 vCPUs (AMD EPYC).", "The learned potential PET-OMat, finite-difference Hessian to precondition DFT's relaxation (16 atoms): 11 s on 4 vCPUs (AMD EPYC).", "VASP, rVV10 relaxation (16 atoms, 30 k-points, 3 steps): 84 s on 32 vCPUs (Intel Xeon).", "VASP, rVV10 single point with band energies (16 atoms, 63 k-points, bands at 130 k-points): 78 s on 32 vCPUs (AMD EPYC).", "Together these used 2.6 vCPU-hours."]}}